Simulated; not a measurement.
{"formula": "V2WO8", "space_group": "Cm", "property": "relaxed structure and formation energy", "method": {"name": "r²SCAN", "program": "dft", "known_error": "On oxides and halides in our tests, it missed measured formation enthalpies by 0.07 eV per atom and volumes by 1% on average. Its competing phases and elements may have used any of our builds. Put on one zero, their energies agreed within 0.13 meV per atom in nine of ten, but about one magnetic run in fifty ended in another state."}, "notes": ["A learned potential took the relaxation's first steps, and DFT finished it. No distortion of lower symmetry was looked for, except any that an order of spins or orbitals brings, so the crystal may be unstable against one.", "The values with spin–orbit coupling rest on a further run, with no atom moved. All the others leave it out.", "The hull is built from a list of measured and predicted phases of these elements, in the same method. Most of those were relaxed by a learned potential and then loosely by DFT, which in a few left the potential's cell as it was.", "In our tests the cohesive energies of 22 transition metals missed by 0.4 eV per atom on average, and a compound carries its elements' errors in proportion.", "A label such as V1 counts that element's sites, in the structure's order.", "The formation energy is relative to bcc V, bcc W and O₂ molecules.", "Our list of phases has no other structure of this formula, so none was compared.", "The gap in r²SCAN is typically 20 to 30% too narrow, by our tests."], "structure": {"cell": {"a": 18.967, "b": 3.665, "c": 4.107, "beta": 90.12}, "sites": [["V", "2a", 0, 0, 0], ["V", "2a", 0.3792, 0, 0.2066], ["W", "2a", 0.1899, 0, 0.0252], ["O", "2a", 0.0007, 0, 0.6158], ["O", "2a", 0.0908, 0, 0.0978], ["O", "2a", 0.1898, 0, 0.6052], ["O", "2a", 0.2884, 0, 0.1023], ["O", "2a", 0.3777, 0, 0.5907], ["O", "2a", 0.4806, 0, 0.0955], ["O", "2a", 0.6894, 0, 0.1147], ["O", "2a", 0.8981, 0, 0.112]], "relaxed_in": "r²SCAN", "before_relaxation": {"source": "a calculated one from the Alexandria database", "space_group": "Cm", "cell": {"a": 19.419, "b": 3.767, "c": 4.024, "beta": 90.12}, "sites": [["V", "2a", 0, 0, 0], ["V", "2a", 0.3799, 0, 0.1854], ["W", "2a", 0.1901, 0, 0.0375], ["O", "2a", 0.0008, 0, 0.5961], ["O", "2a", 0.0911, 0, 0.0893], ["O", "2a", 0.19, 0, 0.5888], ["O", "2a", 0.2889, 0, 0.0923], ["O", "2a", 0.3787, 0, 0.5892], ["O", "2a", 0.4808, 0, 0.0862], ["O", "2a", 0.69, 0, 0.0985], ["O", "2a", 0.8989, 0, 0.0991]]}}, "values": {"formation_energy_eV_per_atom": -2.393, "energy_above_hull_meV_per_atom": 25, "cohesive_energy_eV_per_atom": 6.03, "band_gap_eV": 1.62, "gap_is_direct": false, "least_direct_gap_eV": 1.94, "density_g_per_cm3": 4.81, "volume_Å3_per_atom": 12.98, "magnetic_order": "none", "formation_energy_with_spin_orbit_eV_per_atom": -2.388, "band_gap_with_spin_orbit_eV": 1.62, "least_direct_gap_with_spin_orbit_eV": 1.94, "dimensions_of_bonding": 3, "is_polar": true, "nearest_neighbours_Å": {"V–O": 1.58, "W–O": 1.73}, "neighbours": {"V1 and V2": "5 O (1 at 1.58 and 4 at 1.77 to 1.99 Å) [distorted VO₅ square pyramid; 1 more O at 2.53 Å]", "W": "6 O (5 at 1.73 to 1.90 and 1 at 2.38 Å) [WO₆ octahedron, uneven bonds, angles 79 to 101°]", "O1 and O5": "1 V at 1.58 Å", "O2 and O4": "1 V at 1.77 Å and 1 W at 1.89 to 1.90 Å (V–O–W 158 to 176°)", "O3": "2 W at 1.73 and 2.38 Å (180° apart)", "O6 and O8": "3 V at 1.91 to 1.99 Å", "O7": "2 W at 1.87 Å (157° apart)"}, "shortest_distances_of_other_pairs_Å": {"V–V": 3.06, "V–W": 3.6, "W–W": 3.66}, "lowest_mixture_of_other_formulas": [{"formula": "V2O5", "space_group": "P4/n", "share_of_atoms": 0.636, "formation_energy_eV_per_atom": -2.478, "structure_is_from": "our own calculations"}, {"formula": "WO3", "space_group": "P-1", "share_of_atoms": 0.364, "formation_energy_eV_per_atom": -2.313, "structure_is_from": "the Materials Project"}], "energy_above_that_mixture_meV_per_atom": 25}, "notes_on_the_results": {"notes": ["Through its 5 O, each V shares edges with 2 V, and corners with 2 V (V–O–V 147 to 148°) and 1 W. Through its 6 O, W shares corners with 2 V and 4 W (W–O–W 157 to 180°).", "The strongest bonds, judged by their lengths, form a three-dimensional network, which would be layers without the W–O bonds of 2.38 Å or more.", "The V₂O₅ in the mixture lies 12 meV per atom below a measured form, which is in space group Pmmn (COD 2020756).", "The relaxed crystal is itself among the listed phases, one from Alexandria.", "No moments survive from a start with parallel spins.", "The band gap is indirect, from the zone-boundary point k = (0.5, 0.5, −0.5) to the zone-boundary point k = (1, 0, 0). The least direct gap lies at the zone-boundary point k = (1, 0, −0.5). Here k is in the reciprocal axes of the conventional cell."]}, "run_times": {"relaxation_and_ground_state": ["The learned potential PET-OMat, first guess at the structure, which DFT may not use (11 atoms): 8 s on 4 vCPUs (Intel Xeon).", "r²SCAN single point, 3 runs (11 atoms): from 5 s (49 k-points) to 32 s (240 k-points) on 4 vCPUs (Intel Xeon), summing to 51 s.", "r²SCAN relaxation (11 atoms, 60 k-points, 9 steps): 12 s on 4 vCPUs (Intel Xeon 6975P-C).", "r²SCAN single point with band energies, 2 runs (11 atoms, 60 k-points): 17 s (bands at 72 k-points) and 33 s (bands at 130 k-points) on 4 vCPUs (Intel Xeon).", "r²SCAN+SOC single point with band energies (11 atoms, 49 k-points, bands at 11 k-points): 13 s on 4 vCPUs (Intel Xeon 6975P-C).", "Together these used 8.9 vCPU-minutes."]}}